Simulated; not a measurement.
{"reaction": "Si(NMe2)3(NEt2) → Si(NMe2)2(NEt2) + NMe2", "what": "Loss of NMe2 from (diethylamino)tris(dimethylamino)silane as a radical, in the gas", "ligands": {"NMe2": "dimethylamido", "NEt2": "diethylamido"}, "about": "Each species is calculated as one uncharged molecule in vacuum, in its lowest form found, whatever its form in a real solid, liquid or vapour. Molecules are chosen to fill series, and some have never been made.", "series": ["Loss of NMe2 from M(NMe2)3(NEt2) as a radical, in the gas", "Loss of X from Si(NEt2)X3 as a radical, in the gas", "Loss of NMe2 from Si(NMe2)3Z as a radical, in the gas"], "method": {"program": "The DFT code, in Gaussian basis sets, with all electrons and scalar relativity (X2C).", "structures": "Shapes, conformers and spins were searched with the learned potential OrbMol-v2. The lowest few of each spin were then relaxed in PBE0-D3(BJ), which also gave the harmonic vibrations. That used x2c-TZVPPall on C and H, and the energies' basis on other atoms.", "energies": "Single points on those structures, each with a search for lower electronic states, in x2c-TZVPPall (quadruple zeta from K on) with added diffuse functions, and with no counterpoise correction. Open shells are unrestricted, and so is a singlet where that lowers it. Each species has the spin that is lowest in ωB97M-V, which is the main method. ωB97M(2) is a double hybrid.", "CCSD(T)": "On restricted Hartree–Fock orbitals, in x2c-TZVPPall, plus MP2's change on going to x2c-QZVPPall with added diffuse functions. Hf to Hg instead have cc-pwCVTZ-PP and cc-pwCVQZ-PP, with core potentials. The valence is correlated, with any shells just under it, and the rest is frozen. It isn't extrapolated to a complete basis.", "thermal_terms": "An ideal gas at 1 bar, of rigid rotors with PBE0-D3(BJ)'s unscaled harmonic vibrations. The entropy of modes under about 100 cm⁻¹ is damped by Grimme's formula. Only one conformer counts, so entropies and free energies of floppy molecules are rough. All the methods share these terms, and the spin–orbit shift.", "charges_and_bond_orders": "Intrinsic charges and spin populations come from the DFT code's own form of intrinsic atomic orbitals, and bond orders are Wiberg–Mayer indices in similar orbitals.", "spin_orbit_coupling": "Only degenerate radicals' first-order lowering is counted, from their PBE0 orbitals, or for a free atom from the DFT code's built-in PBE atom."}, "check_against_measurements": "This reaction counts as unchecked, as the check had too few cases like it. On 36 measured main-group bond enthalpies (nearly all to H, halogens or alkyls, and none of them to Ga or In), ωB97M-V is off by a mean of 10 kJ/mol (3.1%), and passes the marks that were set beforehand.", "check_of_the_search": "Of 139 random reactions that were searched again, with 2.5 times the effort and other random starts, 0 of 263 species and 2 of 32 saddles came out over 4 kJ/mol lower. The largest fall in a barrier was 41 kJ/mol (13%). The reaction enthalpies moved by a mean of 0.1 kJ/mol (0.04%). That leaves out 1 whose repeat hadn't ended.", "products_less_reactants": {"enthalpy_at_298_K_kJ_per_mol": {"ωB97M-V": 421.6, "PBE0-D3(BJ)": 389.4, "r²SCAN-D4": 371.1, "ωB97M(2)": 419.0, "CCSD(T)": 416.0}, "agreement": "The 5 values agree on its sign. They span 51 kJ/mol, or 12% of ωB97M-V's.", "its_parts_kJ_per_mol": {"ωB97M-V electronic energy": 436.7, "spin–orbit shift": 0.0, "PBE0-D3(BJ) zero-point energy": -19.5, "heating to 298 K": 4.4}, "PBE0-D3(BJ)_entropy_at_298_K_J_per_mol_K": 219, "ωB97M-V_Gibbs_energy_at_1_bar_kJ_per_mol": {"298 K": 356, "500 K": 313, "700 K": 270}, "D3(BJ)_dispersion's_part_of_PBE0's_value_kJ_per_mol": 28.9}, "the_broken_bond_in_PBE0-D3(BJ)": {"ligand": "NMe2", "distances_Å": {"Si–N": 1.722}, "bond_order": 0.81, "relaxed_force_constant_N_per_m": 410, "ligand's_intrinsic_charge_e": -0.37, "ligand's_Bader_charge_e": -0.79, "electronic_energy_to_part_the_unrelaxed_fragments_kJ_per_mol": 415, "their_relaxation_afterwards_kJ_per_mol": {"the rest": -10, "the ligand": -1}}, "ceilings_on_the_rate": {"method": "A rough ceiling, as no path was searched: the equilibrium constant, times the rate at which the two products would rejoin if every collision of hard spheres 5 Å across did so, and at most kT/h. A barrier to rejoining, a change of spin or the need to line up makes the real rate lower, perhaps by powers of ten. It's the forward rate alone, in the high-pressure limit, so a small molecule at a reactor's pressure can be far slower, and a surface far faster. The rates aren't checked against measurements, and an error of 10 kJ/mol changes one 8-fold at 300 °C. The methods share their entropies, whose error can be tenfold too, and isn't in the spread.", "200 °C": {"log10_of_the_rate_per_s": {"ωB97M-V": -25.4, "PBE0-D3(BJ)": -21.8, "r²SCAN-D4": -19.8, "ωB97M(2)": -25.1, "CCSD(T)": -24.7}, "spread_across_methods_in_powers_of_ten": 5.6, "in_ωB97M-V": {"set_by": "the products' parting", "ΔH_kJ_per_mol": 421, "log10_of_the_prefactor_of_exp(−ΔH/RT)_per_s": 21.1}}, "300 °C": {"log10_of_the_rate_per_s": {"ωB97M-V": -17.3, "PBE0-D3(BJ)": -14.4, "r²SCAN-D4": -12.7, "ωB97M(2)": -17.1, "CCSD(T)": -16.8}, "spread_across_methods_in_powers_of_ten": 4.6, "in_ωB97M-V": {"set_by": "the products' parting", "ΔH_kJ_per_mol": 420, "log10_of_the_prefactor_of_exp(−ΔH/RT)_per_s": 21.0}}, "400 °C": {"log10_of_the_rate_per_s": {"ωB97M-V": -11.7, "PBE0-D3(BJ)": -9.2, "r²SCAN-D4": -7.8, "ωB97M(2)": -11.5, "CCSD(T)": -11.3}, "spread_across_methods_in_powers_of_ten": 3.9, "in_ωB97M-V": {"set_by": "the products' parting", "ΔH_kJ_per_mol": 419, "log10_of_the_prefactor_of_exp(−ΔH/RT)_per_s": 20.8}}}, "species": [{"species": "Si(NMe2)3(NEt2)", "name": "(diethylamino)tris(dimethylamino)silane", "formula": "C10H28N4Si", "spin": "singlet", "starts_relaxed": {"by the learned potential": 56, "by DFT, until clearly higher": 2}, "in_PBE0-D3(BJ)": {"bonds_to_the_centre": [{"ligand": "NMe2", "count": 3, "distances_Å": {"Si–N": 1.722}, "bond_order": 0.81, "relaxed_force_constant_N_per_m": 410, "ligand's_intrinsic_charge_e": -0.37}, {"ligand": "NEt2", "count": 1, "distances_Å": {"Si–N": 1.725}, "bond_order": 0.82, "relaxed_force_constant_N_per_m": 406, "ligand's_intrinsic_charge_e": -0.37}], "angles_degrees": {"N–Si–N": [104, 105, 111, 112]}, "centre's_charge_e": {"intrinsic": 1.48, "Bader": 3.15}, "dipole_moment_D": 0.12, "highest_filled_level_eV": -5.83, "orbital_gap_eV": 5.58, "zero_point_energy_kJ_per_mol": 1022.6, "entropy_at_298_K_J_per_mol_K": 619, "strongest_harmonic_infrared_bands_[cm⁻¹,km/mol]": [[1023, 373], [1250, 145], [1328, 132], [2971, 602], [3006, 306]], "atoms_Å": "Si 0.000 0.000 0.000; C 1.012 -2.079 -1.532; N -0.016 -1.595 -0.648; C -0.863 -2.646 -0.148; H 1.595 -1.252 -1.936; H 0.577 -2.624 -2.380; H 1.706 -2.767 -1.026; H -1.603 -2.242 0.542; H -1.398 -3.148 -0.966; H -0.292 -3.421 0.384; C 1.172 -1.059 2.279; N 0.940 0.085 1.438; C 1.377 1.319 2.034; H 0.599 -1.011 3.216; H 2.234 -1.136 2.551; H 0.895 -1.977 1.762; H 0.901 1.496 3.010; H 1.134 2.161 1.386; H 2.463 1.321 2.201; C -2.713 0.044 -0.636; N -1.658 0.357 0.293; C -2.084 1.230 1.355; H -3.541 -0.475 -0.134; H -3.135 0.945 -1.105; H -2.342 -0.604 -1.430; H -2.389 2.221 0.986; H -2.943 0.804 1.889; H -1.282 1.372 2.078; C 2.690 2.668 -1.181; C 2.152 1.246 -1.249; N 0.716 1.141 -1.077; C -0.088 1.754 -2.117; C -0.103 0.994 -3.437; H 2.414 3.147 -0.240; H 2.317 3.288 -1.997; H 3.780 2.659 -1.252; H 2.473 0.800 -2.202; H 2.623 0.650 -0.464; H -1.109 1.847 -1.744; H 0.257 2.779 -2.292; H -0.505 -0.011 -3.297; H 0.900 0.897 -3.858; H -0.721 1.511 -4.174"}}, {"species": "Si(NMe2)2(NEt2)", "name": "(diethylamido)bis(dimethylamido)silicon", "formula": "C8H22N3Si", "spin": "doublet", "⟨S²⟩_in_ωB97M-V": 0.752, "starts_relaxed": {"by the learned potential": 40, "by DFT, until clearly higher": 2}, "in_PBE0-D3(BJ)": {"bonds_to_the_centre": [{"ligand": "NMe2", "count": 1, "distances_Å": {"Si–N": 1.732}, "bond_order": 0.89, "relaxed_force_constant_N_per_m": 365, "ligand's_intrinsic_charge_e": -0.33}, {"ligand": "NMe2", "count": 1, "distances_Å": {"Si–N": 1.721}, "bond_order": 0.89, "relaxed_force_constant_N_per_m": 410, "ligand's_intrinsic_charge_e": -0.35}, {"ligand": "NEt2", "count": 1, "distances_Å": {"Si–N": 1.724}, "bond_order": 0.9, "relaxed_force_constant_N_per_m": 397, "ligand's_intrinsic_charge_e": -0.33}], "angles_degrees": {"N–Si–N": [107, 111]}, "centre's_charge_e": {"intrinsic": 1.01, "Bader": 2.32}, "centre's_intrinsic_spin_population": 0.69, "dipole_moment_D": 0.99, "highest_filled_level_eV": -4.47, "orbital_gap_eV": 3.33, "zero_point_energy_kJ_per_mol": 800.4, "entropy_at_298_K_J_per_mol_K": 559, "strongest_harmonic_infrared_bands_[cm⁻¹,km/mol]": [[1014, 192], [1022, 132], [2979, 319], [2986, 106], [3017, 181]], "atoms_Å": "Si 0.000 0.000 0.000; C 2.460 -0.397 1.289; N 1.031 -0.245 1.370; C 0.471 -0.751 2.599; H 2.829 0.007 0.347; H 2.951 0.146 2.106; H 2.773 -1.448 1.362; H 0.706 -1.812 2.756; H -0.616 -0.645 2.592; H 0.858 -0.194 3.462; C -2.370 1.362 -0.285; N -1.135 1.217 0.441; C -0.945 2.204 1.472; H -2.423 2.328 -0.807; H -2.465 0.571 -1.031; H -3.240 1.301 0.382; H -1.746 2.164 2.221; H 0.006 2.039 1.978; H -0.938 3.221 1.055; C 2.339 2.516 -1.360; C 1.049 1.850 -1.815; N 0.925 0.474 -1.376; C 1.614 -0.520 -2.174; C 0.933 -0.828 -3.498; H 3.217 1.972 -1.716; H 2.405 3.538 -1.742; H 2.385 2.554 -0.270; H 0.198 2.412 -1.425; H 0.973 1.899 -2.907; H 1.681 -1.443 -1.589; H 2.650 -0.204 -2.354; H -0.072 -1.217 -3.322; H 0.845 0.064 -4.122; H 1.499 -1.572 -4.062"}}, {"species": "NMe2", "name": "dimethylaminyl radical", "formula": "C2H6N", "smiles": "C[N]C", "spin": "doublet", "⟨S²⟩_in_ωB97M-V": 0.754}], "run_times": ["search over shapes, conformers and spins, with the learned potential OrbMol-v2, 3 runs (9 to 43 atoms): 11 to 670 s each on 4 vCPUs (AMD EPYC).", "PBE0-D3(BJ) relaxations and vibrations, in the DFT code, 2 runs (34 to 43 atoms): 306 to 423 s each on 16 vCPUs (AMD EPYC).", "single points in four functionals, with PBE0's charges and bond orders, in the DFT code, 2 runs (34 to 43 atoms): 139 to 304 s each on 16 vCPUs (AMD EPYC).", "PBE0-D3(BJ) relaxations and vibrations, in the DFT code (9 atoms): 16 s on 4 vCPUs (AMD EPYC).", "single points in four functionals, with PBE0's charges and bond orders, in the DFT code (9 atoms): 31 s on 4 vCPUs (AMD EPYC).", "CCSD(T) in a triple-zeta basis, and MP2 in a quadruple-zeta one, in the DFT code, 2 runs (34 to 43 atoms): 127 to 158 s each on one H200.", "CCSD(T) in a triple-zeta basis, and MP2 in a quadruple-zeta one, in the DFT code (9 atoms): 28 s on 8 vCPUs (AMD EPYC).", "PBE0-D3(BJ) single points of the two unrelaxed fragments, in the DFT code (34 atoms): 15 s on 16 vCPUs (AMD EPYC)."]}